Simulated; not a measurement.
{"fragment": "OH", "formula": "HO", "face": "Co(0001)", "about": "Part of a network of reactions for the thermal atomic layer deposition of Co on itself. The slab was cut from the crystal at rev-vdW-DF2's lattice (a = 2.478, c = 4.003 Å), and is 6.0 Å thick, with its lowest 50% of atoms held. It's a magnet in rev-vdW-DF2, with up to 1.7 μB on an atom, and the learned potentials that proposed its structures take no spin. In rev-vdW-DF2's tests of this slab with Cl, CO and an adatom, a finer k-mesh than the energies' moved an energy of adsorption by up to 0.02 eV (1.2%), a wider cell (where the site was the same) by 0.01 eV (0.7%), and more held layers by 0.02 eV (0.9%), where the percentages are of those energies' mean size. r²SCAN+rVV10 makes the clean slab a stronger magnet than rev-vdW-DF2 does (1.80 μB an atom against 1.67), and can stand apart on it: counted from CH₄ and H₂, it puts a C atom 0.67 eV higher, against at most 0.13 on the pure metals without spin.", "method": "Plane-wave PAW DFT. rev-vdW-DF2 made the structures and vibrations, from starts that learned potentials proposed, and r²SCAN+rVV10, optB88-vdW and RPBE are single points on those structures. optB88-vdW is close kin to rev-vdW-DF2, so their agreement shows little, and RPBE has no dispersion, so it binds large fragments too weakly. A star marks what is adsorbed. Each fragment is alone in its cell on a clean face, where a film that grows is crowded and rough. Energies are electronic, with no zero-point energy unless they say so. The slab is Co64, with its lowest 32 atoms held, in a cell of 0.85 nm² by 22.5 Å, with a dipole correction. Its k-mesh is 2×2 shifted for structures and 3×3 shifted for energies, which are extrapolated from a Gaussian smearing of 0.2 eV. Each energy had a search for lower electronic states. rev-vdW-DF2's also tested for a magnet, and the other methods have spin only where it found one. Free molecules and solids were relaxed in rev-vdW-DF2 too, in cells and meshes of their own, and each method has one cutoff for them and the slab. Atoms count as bonded within 1.22 times the sum of their covalent radii plus 0.1 Å, and hollows of different stacking aren't told apart. Wavenumbers are with the slab held still, so by the reduced mass the stretch of a bond to one of its atoms is too low, by up to about half where that atom is much the lighter.", "search": "The learned potential PET-MAD relaxed 32 starts, which were made by docking it at random sites. It then tried 16 changes to the lowest. Another learned potential relaxed 48 more starts. DFT relaxed 2 of the proposed structures.", "known_errors": ["Against 9 binding energies of H, O and small molecules on Ru, Rh and Ir, derived from measurements, the mean absolute error was 0.33 eV (29% of the mean size) in rev-vdW-DF2, 0.49 (43%) in r²SCAN+rVV10, 0.33 (29%) in optB88-vdW and 0.29 (25%) in RPBE. In rev-vdW-DF2, all of them were too strong. RPBE's error is mostly that of NH₃ and two alkanes, which it binds too weakly or not at all. In rev-vdW-DF2, 7 differences between them of over 0.2 eV (0.61 on average) were 25% off, and 100% had the right sign. So rev-vdW-DF2 missed our pass mark (0.2 eV and 25%, with differences under 50% off and 85% right in sign). Trends between faces are barely tested. No measured case had a halogen, a precursor or a large ligand, or was on Mo or a compound.", "A random 75 early fragments were searched again, about three times as hard and from another seed. In rev-vdW-DF2 that found a state over 0.1 eV lower (3% of a mean formation energy) in 6 of them, by at most 0.8 eV. The larger ones among them had had about 50 to 65 starts on PET-MAD, where later ones have 112."], "formation_energy_eV": {"reaction": "H2O(g) → OH* + 0.5 H2(g)", "rev-vdW-DF2": -0.57, "r²SCAN+rVV10": -0.87, "optB88-vdW": -0.62, "RPBE": -0.05, "range": "0.82 eV, 155% of their mean size (0.30 eV without RPBE)", "signs": "agree"}, "in_rev-vdW-DF2": {"bonded": "O to 3 Co", "bonds_to_the_slab_Å": {"O1–Co(s)": [1.99, 1.99, 1.99]}, "own_bonds_Å": {"O1–H2": 0.97}, "bader_charge_e": -0.57, "bader_charges_e": {"O1": -1.16, "H2": 0.58}, "work_function_eV": {"clean": 5.21, "with_it": 4.67}, "d_band_centre_of_the_bonded_atoms_when_clean_eV": -1.39, "moment_of_the_cell_μB": {"clean": 106.89, "with_it": 107.01}, "largest_move_of_a_slab_atom_Å": 0.11, "wavenumbers_cm-1": "260 265 410 498 502 3648", "poses_and_their_eV_above_it_on_the_structures_mesh": [["O to 3 Co", 0.0], ["O to 3 Co", 0.07]], "structure_Å": "O1 0.00 0.00 1.38; H2 0.00 0.00 2.35; Co(s) -1.30 -0.74 0.07; Co(s) 1.30 -0.75 0.07; Co(s) -0.01 1.49 0.07"}, "run_times": ["a search for a fragment's poses with the learned potential PET-MAD (66 atoms): 75 s on 16 vCPUs (AMD EPYC).", "relaxations with a learned potential, and not DFT (66 atoms): 4 s on one shared H100.", "rev-vdW-DF2 relaxation of a slab, 3 runs (64 to 66 atoms): 82 to 109 s each on 16 vCPUs (AMD EPYC, Intel Xeon).", "rev-vdW-DF2 single point on a slab, with a search for lower electronic states, 3 runs (64 to 66 atoms): 138 to 294 s each on 16 vCPUs (Intel Xeon).", "r²SCAN+rVV10 single point on a slab, with a search for lower electronic states, 2 runs (64 to 66 atoms): 241 to 276 s each on 16 vCPUs (AMD EPYC).", "optB88-vdW single point on a slab, with a search for lower electronic states, 2 runs (64 to 66 atoms): 277 to 568 s each on 16 vCPUs (Intel Xeon).", "RPBE single point on a slab, with a search for lower electronic states, 2 runs (64 to 66 atoms): 124 to 136 s each on 16 vCPUs (AMD EPYC).", "rev-vdW-DF2 force constants of an adsorbate by finite differences in the DFT code (66 atoms): 274 s on 16 vCPUs (Intel Xeon)."]}